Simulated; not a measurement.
{"formula": "Ba3Au5", "space_group": "Cmcm", "property": "electric field gradients and quadrupole couplings", "method": {"name": "r²SCAN", "program": "dft", "known_error": "These runs use's own PAW data, which differ from the ground state's."}, "notes": ["The gradients are for atoms at rest. Vzz is the tensor's principal value of largest size. A coupling is the size of eQVzz/h, for the isotope's tabulated quadrupole moment Q (Stone, IAEA, INDC(NDS)-0833, 2021). A site's number counts its element's sites in the structure's order.", "Spin–orbit coupling is left out, which can move the gradients at and beside Au. In our tests it moved some heavy elements' by next to nothing, and Bi's in Bi₂Se₃ by over half."], "caution": "Some of these results are doubtful; see the notes after them.", "values": {"sites": {"Ba1": {"Vzz_1e21_V_per_m2": -4.7, "asymmetry": 0.85, "isotope": "137Ba", "quadrupole_coupling_size_MHz": 26.8, "highest_NQR_line_MHz": 14.9}, "Ba2": {"Vzz_1e21_V_per_m2": 3.53, "asymmetry": 0.16, "isotope": "137Ba", "quadrupole_coupling_size_MHz": 20.2, "highest_NQR_line_MHz": 10.1}, "Au1": {"Vzz_1e21_V_per_m2": 16.4, "asymmetry": 0.94, "Vzz_axis": "along a", "isotope": "197Au", "quadrupole_coupling_size_MHz": 217, "highest_NQR_line_MHz": 124}, "Au2": {"Vzz_1e21_V_per_m2": 26.9, "asymmetry": 0.19, "Vzz_axis": "at 89° to its shortest bond (to Au)", "isotope": "197Au", "quadrupole_coupling_size_MHz": 356, "highest_NQR_line_MHz": 179}, "Au3": {"Vzz_1e21_V_per_m2": 25.5, "asymmetry": 0.13, "Vzz_axis": "at 89° to its shortest bond (to Au)", "isotope": "197Au", "quadrupole_coupling_size_MHz": 337, "highest_NQR_line_MHz": 169}}}, "structure": {"cell": {"a": 4.75, "b": 11.856, "c": 17.056}, "sites": [["Ba", "4c", 0, 0.1099, 0.25], ["Ba", "8f", 0, 0.3803, 0.0906], ["Au", "4c", 0, 0.8254, 0.25], ["Au", "8f", 0, 0.0924, 0.0507], ["Au", "8f", 0, 0.3227, 0.6173]], "relaxed_in": "r²SCAN", "starting_structure": "a guess, made by putting other elements into another crystal's structure, and relaxing or resizing it with learned potentials"}, "ground_state": {"method": "r²SCAN", "program": "dft", "energy_above_hull_meV_per_atom": 0, "magnetic_order": "none"}, "notes_on_the_results": {"notes": ["By Löwdin's projections in the DFT code, Au1's d orbitals hold 9.75 electrons, and dxy + dx²−y² − (dxz + dyz)/2 − dz² is −0.02, with z along the axis of Vzz; Au2's d orbitals hold 9.74 electrons, and dxy + dx²−y² − (dxz + dyz)/2 − dz² is 0.00, with z along the axis of Vzz; Au3's d orbitals hold 9.74 electrons, and dxy + dx²−y² − (dxz + dyz)/2 − dz² is −0.01, with z along the axis of Vzz. These counts move charge from anions to cations, so they compare only between sites with like neighbours, and to about 0.03 electron. A positive imbalance makes Vzz more positive, but uneven p orbitals, which aren't counted, often outweigh it.", "The gradient at Au1, Au2 and Au3 is less sure than the known error says. Those of linear gold(I) were 11 to 38% too small, and those of square-planar gold(III) up to 1.9 mm/s off, most of all where the measured one is near zero.", "At Ba1 and Ba2, a coarser mesh of k-points may change the gradient by up to a quarter, or by 0.04 × 10²¹ V/m² where it is small.", "Where the asymmetry is near 1, Vzz's sign and axis say little."]}, "run_times": {"this_property": ["r²SCAN single point with electric field gradients (16 atoms, 480 k-points): 5.7 min on 4 vCPUs (Intel Xeon).", "r²SCAN single point with electric field gradients on a coarser k-mesh as a check (16 atoms, 216 k-points): 79 s on 4 vCPUs (Intel Xeon).", "r²SCAN single point (16 atoms, 216 k-points): 21 s on 16 vCPUs (AMD EPYC).", "Together these used 34 vCPU-minutes."]}}